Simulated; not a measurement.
{"material": "amorphous Ge₄₈Te₂₉Se₂₃", "nominal_atomic_percent": {"Ge": 48.0, "Se": 23.0, "Te": 29.0}, "how_its_cells_were_made": "A learned potential (a NEP) cooled 6 melts of about 100 atoms (starting temperature 1200 K) at 0.7 K/ps, under 0.3 GPa, and another, PET-MAD, annealed them. VASP, in r²SCAN+rVV10 without spin, then relaxed each glass's atoms and volume at 0 K. The melts were cooled under a load, which was chosen to bring six trial glasses near their measured densities. So fast a quench leaves more disorder than a real glass has, and the composition may really crystallise or unmix.", "cell": "Number 2 of 6. One cell's values scatter about the glass's.", "atoms_in_the_cell": {"Ge": 48, "Se": 23, "Te": 29}, "structure": {"method": "A learned potential's quench, last relaxed in r²SCAN+rVV10 by our DFT code.", "cubic_cell_side_angstrom": 14.289, "positions_angstrom": {"Ge": [[2.31, 1.96, 4.32], [3.5, 9.73, 0.05], [12.08, 9.76, 10.42], [4.22, 3.52, 7.25], [13.77, 6.48, 1.09], [4.42, 3.72, 12.06], [2.77, 6.9, 11.48], [9.09, 2.38, 3.96], [7.9, 12.62, 0.24], [0.77, 13.65, 1.45], [0.55, 3.52, 11.69], [4.83, 12.22, 7.88], [4.19, 8.72, 3.81], [12.7, 0.62, 13.32], [6.59, 3.29, 6.78], [9.36, 6.83, 2.9], [10.4, 10.76, 11.9], [12.66, 4.63, 3.7], [6.93, 0.94, 7.47], [0.6, 11.88, 13.97], [11.21, 11.14, 7.27], [14.27, 1.86, 5.35], [7.4, 11.81, 10.51], [10.85, 8.16, 8.97], [11.69, 8.55, 0.44], [4.61, 8.3, 7.99], [9.91, 0.0, 4.49], [0.9, 6.34, 4.61], [2.59, 10.31, 6.02], [9.25, 5.43, 11.06], [8.26, 5.15, 7.09], [1.82, 10.78, 9.52], [8.32, 8.58, 9.02], [13.01, 6.27, 12.0], [2.26, 0.23, 12.24], [11.72, 13.11, 5.83], [10.34, 2.44, 8.23], [6.73, 0.59, 11.77], [3.69, 4.11, 9.63], [5.73, 5.27, 3.93], [10.2, 13.78, 13.81], [5.85, 6.71, 0.21], [10.53, 3.59, 12.37], [14.03, 9.53, 14.01], [12.96, 13.76, 2.78], [7.21, 10.46, 1.39], [7.82, 13.04, 4.01], [10.26, 3.22, 1.72]], "Se": [[2.86, 11.71, 13.13], [1.83, 9.66, 3.9], [12.57, 1.68, 3.62], [8.43, 4.87, 1.73], [2.95, 1.59, 6.72], [2.71, 4.96, 13.14], [13.37, 12.11, 4.44], [11.04, 7.57, 12.59], [9.2, 0.3, 7.64], [4.95, 10.23, 5.72], [10.66, 13.41, 2.27], [8.3, 9.58, 11.42], [13.71, 12.93, 12.18], [10.62, 10.77, 14.28], [4.42, 5.97, 1.96], [6.22, 12.57, 12.74], [4.93, 8.37, 12.98], [1.75, 1.77, 10.43], [9.96, 3.72, 5.87], [12.73, 11.62, 9.06], [6.84, 13.94, 2.0], [4.78, 10.53, 1.96], [1.64, 8.32, 0.64]], "Te": [[13.07, 0.52, 7.33], [2.56, 13.65, 3.3], [4.59, 1.43, 13.29], [6.21, 2.6, 4.21], [8.07, 8.03, 0.75], [4.56, 10.34, 9.97], [12.22, 2.02, 11.03], [13.83, 4.39, 6.19], [0.89, 4.62, 2.46], [0.91, 1.57, 0.01], [9.81, 13.18, 11.08], [6.67, 4.68, 13.06], [2.13, 12.56, 7.25], [1.29, 5.22, 9.61], [1.81, 8.53, 7.83], [11.68, 5.71, 9.54], [12.86, 7.39, 3.44], [8.96, 1.94, 13.88], [0.08, 8.89, 11.4], [5.18, 0.31, 9.41], [3.76, 5.67, 5.74], [8.19, 10.48, 3.78], [5.04, 6.42, 9.98], [5.77, 13.87, 5.5], [8.63, 10.9, 7.67], [7.45, 6.98, 4.91], [11.81, 8.69, 6.61], [12.29, 4.24, 14.28], [8.12, 3.35, 9.69]]}}, "density": {"method": "The volume that VASP's r²SCAN+rVV10 gave after the learned potential's quench.", "known_error": "It was about 4% under the measured density in 32 chalcogenide glasses and films.", "g_per_cm3": 5.12}, "thermal_conductivity": {"method": "Calculated by the harmonic theory of Allen and Feldman, in r²SCAN+rVV10 without spin, by our plane-wave PAW DFT code. That relaxed the cell's atoms again at its volume, to 0.003 eV/Å, and found its force constants by perturbation theory, at 300 eV and Γ. They were interpolated to 4×4×4 wavevectors, with the long-ranged forces of the Born charges. A mode's diffusivity sums its couplings to the others by the heat flux, and we gave that sum's delta function a Gaussian's standard deviation of 0.36 meV, which is four spacings of the lower half of the modes. The modes have Bose–Einstein statistics, and the structure is frozen at every temperature. Anharmonicity, the long free paths of sound waves, any electrons' heat and a film's interfaces are left out.", "known_error": "It usually reads low, and it failed its check on changes. For about 35 chalcogenide glasses and films at room temperature, it gave a median of about 0.75 of the measured value, and 0.6 to 1.15 for eight in ten. Most bulk selenides read about 0.7, as did Ge₂Sb₂Te₅, the best-measured film, while one laboratory's films and two Te-rich glasses mostly read high. It followed the changes among bulk Ge–Ga–Se glasses, but among like tellurides it did worse than assuming none. Other temperatures are unchecked, and many such glasses soften or crystallise below 600 K.", "at_300_k_w_per_m_k": 0.166, "along_x_y_and_z_at_300_k_w_per_m_k": [0.148, 0.178, 0.172], "by_temperature_w_per_m_k": {"100 K": 0.151, "150 K": 0.159, "200 K": 0.163, "250 K": 0.165, "300 K": 0.166, "400 K": 0.167, "500 K": 0.167, "600 K": 0.168}}, "dielectric_response": {"method": "Perturbation theory in r²SCAN+rVV10 by our DFT code, on one shifted k-point, with the ions' part from the harmonic modes at Γ. One soft mode can dominate that part in a cell.", "known_error": "These weren't checked against measurements, and defect levels in a quenched cell's gap can inflate them. In 99 chalcogenide cells the electronic constant was a median 6% above that of a method in VASP, and the static one 9%. In this cell, the program warned that the k-points may be too few for this response.", "electronic_dielectric_constant": 15.1, "static_dielectric_constant": 29.8, "mean_born_charges_e": {"Ge": 2.06, "Se": -2.15, "Te": -1.71}}, "run_times": ["r²SCAN+rVV10 relaxation, perturbation theory with a field and Allen–Feldman sums in our DFT code (100 atoms): 1,133 s on 16 vCPUs (AMD EPYC)."]}